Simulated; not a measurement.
{"formula": "Sr2YBiO6", "space_group": "C2/m", "property": "electric field gradients and quadrupole couplings", "method": {"name": "r²SCAN", "program": "dft", "known_error": "In our tests on 74 crystals, 83 quadrupole couplings of various elements lay typically 10% from the measured ones, and within 25% four times in five, though small ones can be far off."}, "notes": ["The gradients are for atoms at rest. Vzz is the tensor's principal value of largest size. A coupling is the size of eQVzz/h, for the isotope's tabulated quadrupole moment Q (Stone, IAEA, INDC(NDS)-0833, 2021, and for Bi arXiv:2503.19488). A site's number counts its element's sites in the structure's order. The gradients are calculated with harder PAW data than usual, which can change the gradients at elements other than Bi by about a tenth.", "Spin–orbit coupling is left out, which can move the gradients at and beside Bi. In our tests it moved some heavy elements' by next to nothing, and Bi's in Bi₂Se₃ by over half.", "The remaining notes are on the crystal's structure and ground state.", "The gap in r²SCAN is typically 20 to 30% too narrow, by our tests."], "structure": {"cell": {"a": 10.239, "b": 5.957, "c": 5.975, "beta": 125.04}, "sites": [["Sr", "4i", 0.248, 0, 0.7317], ["Y", "2a", 0, 0, 0], ["Bi", "2d", 0, 0.5, 0.5], ["O", "4i", 0.2596, 0, 0.1621], ["O", "8j", 0.0553, 0.2552, 0.3148]], "relaxed_in": "r²SCAN", "starting_structure": "a guess, made by putting other elements into a known structure and scaling its cell"}, "values": {"sites": {"Sr": {"Vzz_1e21_V_per_m2": -5.43, "asymmetry": 0.55, "isotope": "87Sr", "quadrupole_coupling_size_MHz": 40.0, "highest_NQR_line_MHz": 6.51}, "Y": {"Vzz_1e21_V_per_m2": -2.56, "asymmetry": 0.03}, "Bi": {"Vzz_1e21_V_per_m2": -2.84, "asymmetry": 0.48, "Vzz_axis": "at 52° to its shortest bond (to O)", "isotope": "209Bi", "quadrupole_coupling_size_MHz": 29.0, "highest_NQR_line_MHz": 4.73}, "O1": {"Vzz_1e21_V_per_m2": 8.61, "asymmetry": 0.23, "isotope": "17O", "quadrupole_coupling_size_MHz": 5.33, "highest_NQR_line_MHz": 1.58}, "O2": {"Vzz_1e21_V_per_m2": 7.92, "asymmetry": 0.14, "isotope": "17O", "quadrupole_coupling_size_MHz": 4.9, "highest_NQR_line_MHz": 1.47}}}, "ground_state": {"method": "r²SCAN", "program": "dft", "energy_above_hull_meV_per_atom": 13, "magnetic_order": "none"}, "notes_on_the_results": {"notes": ["By Löwdin's projections, Bi's p orbital along the axis of Vzz holds 0.57 electrons, and the two across it 0.57 each on average. These counts move charge from anions to cations, so they compare only between sites with like neighbours, and to about 0.03 electron. In our tests an imbalance of under 0.2 electron followed the gradient poorly.", "The remaining notes are on the crystal's structure and ground state.", "The crystal lies 13 meV per atom above another structure of this formula, one built by analogy with a form of Sr₂DyBiO₆, in space group P2_1/c."]}, "run_times": {"this_property": ["r²SCAN single point with electric field gradients (10 atoms, 294 k-points, 800 eV cutoff): 37 s on 4 vCPUs (Intel Xeon).", "r²SCAN single point (10 atoms, 294 k-points): 24 s on 4 vCPUs (Intel Xeon).", "Together these used 4.1 vCPU-minutes."]}}